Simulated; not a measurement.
{"series": "ZrCpCl2* (Cp is cyclopentadienyl, C5H5), on the clean faces of conductors", "what_changes": "the face", "about": "These values are gathered from the members' own records, and the series may have further members that aren't given here. A pair of members is compared in the methods that have both. The methods disagree on it if two put it in opposite orders, each by more than any stated margin, and it's otherwise too close to tell if one is within that margin. Signs are counted likewise. A percentage is null where the mean size is within the margin. Agreement between methods doesn't show that they're right.", "quantities": [{"quantity": "the energy of Zr(solid) + 5 CH4(g) + 2 HCl(g) → ZrCpCl2* + 8.5 H2(g), in eV", "methods_and_checks": ["Plane-wave PAW DFT. rev-vdW-DF2 made the structures and vibrations, from starts that learned potentials proposed, and r²SCAN+rVV10, optB88-vdW and RPBE are single points on those structures. optB88-vdW is close kin to rev-vdW-DF2, so their agreement shows little, and RPBE has no dispersion, so it binds large fragments too weakly. A star marks what is adsorbed. Each fragment is alone in its cell on a clean face, where a film that grows is crowded and rough. Energies are electronic, with no zero-point energy unless they say so. Against 9 binding energies of H, O and small molecules on Ru, Rh and Ir, derived from measurements, the mean absolute error was 0.33 eV (29% of the mean size) in rev-vdW-DF2, 0.49 (43%) in r²SCAN+rVV10, 0.33 (29%) in optB88-vdW and 0.29 (25%) in RPBE. In rev-vdW-DF2, all of them were too strong. RPBE's error is mostly that of NH₃ and two alkanes, which it binds too weakly or not at all. In rev-vdW-DF2, 7 differences between them of over 0.2 eV (0.61 on average) were 25% off, and 100% had the right sign. So rev-vdW-DF2 missed our pass mark (0.2 eV and 25%, with differences under 50% off and 85% right in sign). Trends between faces are barely tested. No measured case had a halogen, a precursor or a large ligand, or was on Mo or a compound. In all 26 whole reactions that were checked against tabulated enthalpies (of metal halides, carbonyls and RuO₄), all four methods put the way from the gaseous precursor to the film too far uphill, by a mean 1.6 to 1.9 eV a molecule (47% to 57% of the mean size). Their spread doesn't show this error, and how it's shared among the steps is unknown."], "members": [{"member": "D0₂₃-ZrAl₃(110)", "rev-vdW-DF2": 0.08, "r²SCAN+rVV10": 0.41, "optB88-vdW": -0.1, "RPBE": 1.93}, {"member": "ZrSi₂(021)", "rev-vdW-DF2": -0.53, "r²SCAN+rVV10": -0.16, "optB88-vdW": -0.7, "RPBE": 1.74}], "agreement": {"margin": 0.05, "all methods but RPBE": {"on_each_member's_sign": {"agree": 1, "disagree": 1}, "on_each_pair's_order": {"agree": 1, "disagree": 0}}, "all methods": {"on_each_member's_sign": {"agree": 0, "disagree": 2}, "on_each_pair's_order": {"agree": 1, "disagree": 0}}, "r²SCAN+rVV10 against rev-vdW-DF2": {"on_each_member's_sign": {"agree": 2, "disagree": 0}, "on_each_pair's_order": {"agree": 1, "disagree": 0}, "mean_difference": 0.35, "mean_absolute_difference_as_percent_of_the_mean_size": 114.8, "mean_absolute_difference_in_changes_between_members_as_percent_of_their_mean_size": 6.6}, "optB88-vdW against rev-vdW-DF2": {"on_each_member's_sign": {"agree": 1, "disagree": 1}, "on_each_pair's_order": {"agree": 1, "disagree": 0}, "mean_difference": -0.175, "mean_absolute_difference_as_percent_of_the_mean_size": 57.4, "mean_absolute_difference_in_changes_between_members_as_percent_of_their_mean_size": 1.6}, "RPBE against rev-vdW-DF2": {"on_each_member's_sign": {"agree": 1, "disagree": 1}, "on_each_pair's_order": {"agree": 1, "disagree": 0}, "mean_difference": 2.06, "mean_absolute_difference_as_percent_of_the_mean_size": 675.4, "mean_absolute_difference_in_changes_between_members_as_percent_of_their_mean_size": 68.9}}}]}